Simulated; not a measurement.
{"formula": "HfZn4", "space_group": "Imma", "property": "optical response and colour of a metal", "method": {"name": "r²SCAN", "program": "dft", "known_error": "In our tests on 21 metals, its reflectance near 633 nm missed the measured one by 4 percentage points in the median, but by 19 to 28 in copper, TiN and AuAl₂, and in an earlier test by 38 in VN."}, "notes": ["The spectrum is that of independent particles, without local fields or spin–orbit coupling. The free electrons' damping isn't calculated, but taken as 0.1 eV. The transitions between bands are smeared by 0.1 eV, and their lifetimes, which would smooth peaks and dips, are left out.", "A reflectance is a flat surface's at normal incidence, and the colour is that of its mirror reflection in daylight. They and ε are means over polarisations. The film is free-standing and has that mean ε, and the sunlight is AM1.5G. The sphere is far smaller than the wavelength, and a value for a range is a mean over photon energy.", "The lowest plasmon is taken as the first energy at which ε₁ rises through zero with an ε₂ under 2, or under 5 if that zero is sharp. The strongest peak of energy loss can lie far higher. Over 8 eV ε₁ often grazes zero, so the plasmon can be many eV wide, and another zero could have counted. Its energy hasn't been tested against measurement."], "structure": {"cell": {"a": 4.198, "b": 5.733, "c": 12.957}, "sites": [["Hf", "4e", 0, 0.25, 0.3927], ["Zn", "4a", 0, 0, 0], ["Zn", "4e", 0, 0.25, 0.6128], ["Zn", "8h", 0, 0.0012, 0.8005]], "relaxed_in": "r²SCAN", "starting_structure": "a calculated one from the Alexandria database"}, "values": {"unscreened_plasma_energy_of_free_electrons_eV": 4.3, "least_unscreened_plasma_energy_over_polarisations_eV": 4.17, "polarisation_of_plasmon_and_onset": "none, as they are those of the mean ε", "lowest_plasmon_eV": 14.14, "interband_onset_eV": null, "reflectance_percent": {"450 nm": 51, "550 nm": 57, "633 nm": 58, "650 nm": 59}, "permittivity_at_633_nm": {"ε1": -3.6, "ε2": 22}, "interband_ε2": {"0.5 eV": 58, "0.75 eV": 36, "1 eV": 31, "1.25 eV": 28, "1.5 eV": 29, "2 eV": 21, "3 eV": 12, "5 eV": 11}, "plasmonic_quality_−ε1/ε2_at_633_nm": 0.17, "colour_CIELAB": {"L*": 80, "a*": -3, "b*": 5, "C*": 6}, "sunlight_absorbed_by_an_opaque_piece_percent": 41, "daylight_through_a_10_nm_film_percent": 22, "width_of_hyperbolic_range_eV": 0.0, "absorption_of_a_small_sphere_in_water_um2_per_um3": {"400 to 700 nm": 16, "700 to 1350 nm": 4.8}, "mean_interband_ε2_from_800_to_2500_nm": 34}, "ground_state": {"method": "r²SCAN", "program": "dft", "energy_above_hull_meV_per_atom": 34, "magnetic_order": "none"}, "notes_on_the_results": {"notes": ["The free electrons' plasma energy is 4.30 eV (4.2 along a, 4.5 along b and 4.2 along c). The mean ε₁ first rises through zero at 1.24 eV, but with an ε₂ of 29 that is too damped to count as a plasmon. The lowest zero that is sharp, or has little loss, is the plasmon at 14.14 eV.", "Up to 8 eV, the mean ε₂ of the transitions between bands has a local peak of 15 at 4.6 eV. It is already over 1 at 0.3 eV, the lowest energy that is looked at, so no onset is given. A clear window, in which it stays under 1 just above the plasmon, is looked for only where the plasmon lies under 5 eV.", "At 633 nm, by axis, ε is 0.16 + 19i along a, −6.8 + 27i along b and −4.3 + 19i along c. Depending on the polarisation, it reflects 52% along a, 63% along b and 58% along c, a contrast of 11 points.", "The absorption of a small sphere of it in water has no strong, clear peak between 0.5 and 5 eV, but rises to 44 μm² per μm³ by 5 eV. The sphere's plasmon needs ε₁ near −3.5 and a small ε₂.", "From 1.94 eV to 3.35 eV, ε₁ is negative for one polarisation and positive for another, and that is the widest of several such stretches. But to count as hyperbolic it has to be larger in size than ε₂ in both, and no such range is 0.05 eV wide. Within that stretch it comes nearest at 2.92 eV, where ε is 5.3 + 15i along a, −3.9 + 10i along b and −1.9 + 11i along c."]}, "run_times": {"this_property": ["r²SCAN single point with independent-particle optics (10 atoms, 432 k-points, 134 bands, k·p interpolation between the k-points): 2.1 min on 4 vCPUs (AMD EPYC)."]}}